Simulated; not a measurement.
{"formula": "BaTm2CuO5", "space_group": "Pnma", "property": "the electronic and static permittivities, Born charges and optical vibrations at Γ", "method": {"name": "the dielectric response, starting from the crystal as relaxed in BLYP", "program": "Our DFT code and perhaps", "run_in": "BLYP", "as_run": ["Our DFT code calculated the response to a field by perturbation theory in BLYP, for the relaxed crystal, in its magnetic order and averaged over that order's domains."], "by_quantity": ["birefringence: BLYP, of the electrons alone, at long wavelengths; in size", "refractive index: BLYP, of the electrons alone, at long wavelengths"], "in_general": "Perturbation theory gives the electronic permittivity and, except in most magnets, the Born charges. Where it can't take the ground state's functional, another stands in. Harmonic vibrations give the ions' part. Against measurements, r²SCAN's electronic permittivity was typically 5% off (HSE06's 2%), at worst 31% high or 66% low, and the top frequency 3%. Across 120 crystals, r²SCAN's static permittivity was typically 4% off below 20, and 21% above. Our DFT code gives the electrons' response and force constants. A repeat uses VASP. Our own scripts take slopes where runs give only forces or Berry phases, impose symmetry and sum rules, find the modes, and apply Gonze and Lee's formulas.", "caveats": ["In our tests r²SCAN's ε∞ was 7% above measurement in GaAs, but 29% in Cu₂O, whose band edge has d states.", "Our PAW files hold the 4f electrons of Tm in the core, as those of a trivalent ion, so its 4f moments and levels are left out unless a method treats that shell by name."]}, "caution": "Some of these results are doubtful; see the notes after them.", "structure": {"cell": {"a": 12.23, "b": 5.705, "c": 7.277}, "sites": [["Ba", "4c", 0.0957, 0.25, 0.0682], ["Tm", "4c", 0.2142, 0.25, 0.612], ["Tm", "4c", 0.4269, 0.25, 0.8962], ["Cu", "4c", 0.3389, 0.25, 0.2785], ["O", "4c", 0.4009, 0.25, 0.5898], ["O", "8d", 0.0697, 0.5033, 0.6551], ["O", "8d", 0.2289, 0.0024, 0.357]], "relaxed_in": "BLYP", "starting_structure": "a calculated one from the Materials Project"}, "values": {"electronic_permittivity": 6.21, "static_permittivity": null, "refractive_index": 2.491, "birefringence": 0.558, "lowest_optical_vibration_at_Γ_in_cm⁻¹": null, "highest_vibration_at_Γ_without_the_longitudinal_shift_in_cm⁻¹": null, "highest_vibration_at_Γ_with_the_longitudinal_shift_in_cm⁻¹": null}, "notes_on_the_results": {"notes": ["Our DFT code calculated the response to a field by perturbation theory in BLYP, for the relaxed crystal, in its magnetic order and averaged over that order's domains.", "Electronic permittivity ε∞, with the ions held: 6.58 along a, 7.38 along b and 4.66 along c, with a mean of 6.21. Well below the gap and above the vibrations, the mean gives a refractive index of 2.491, and the birefringence is 0.558. In BLYP, whose gaps are usually too narrow, the least direct gap is only 0.83 eV, so the index and the figures that follow from it may be too large. In our tests r²SCAN's ε∞ was 7% above measurement in GaAs, but 29% in Cu₂O, whose band edge has d states.", "Born charges in e, as means over directions, with their range over an element's sites: Ba +2.79, Tm +3.60 to +4.15, Cu +1.50, O −2.62 to −2.35.", "The run for the vibrations at Γ was stopped at our time limit, so neither they nor the static permittivity are given."], "on_the_method": {"caveats": ["In BLYP, whose gaps are usually too narrow, the least direct gap is only 0.83 eV, so the index and the figures that follow from it may be too large."]}}, "run_times": {"this_calculation": ["Our DFT code, BLYP DFPT Γ-point phonons, permittivity and Born charges with their ground state, unfinished (72 atoms, 32 k-points, spin-polarised): 15 h on 32 vCPUs (AMD EPYC).", "Our DFT code, BLYP DFPT permittivity and Born charges with their ground state (72 atoms, 32 k-points, 144-point k-mesh for the field's response in a reduced basis, spin-polarised): 40 min on 32 vCPUs (AMD EPYC).", "Together these used 501 vCPU-hours."]}}